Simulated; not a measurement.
{"formula": "CsRb2ZnH5", "space_group": "I4/mcm", "property": "orbital make-up of the electronic states", "method": {"name": "r²SCAN, with Löwdin's projections of the states", "program": "our DFT code", "known_error": "In our tests on 61 crystals, our DFT code and VASP agreed within 0.05 eV on a centre and 1 point on a share nine times in ten, but another choice of orbitals often changes a share by 10 to 60% of itself, and typically moves a centre by 0.1 eV, or by 0.3 for an early metal's d and 0.7 for a metal's p."}, "notes": ["Our DFT code projects the states on free atoms' orbitals, made orthogonal by Löwdin's method, and our own script averages over energy, so counts and shares are approximate.", "A shell's centre is the mean energy of the middle 80% of its filled states, over all its element's atoms, and its marks are the means around their 10% and 90% points. Its count includes its share of the bonds, so a formally empty shell has one too.", "In our tests against measurement (in arXiv:1505.05245 and arXiv:2007.11150), r²SCAN put the d states of Zn and Cd 1.6 to 3.2 eV too high.", "The shares of the highest filled and the lowest empty state are means over any states that are degenerate with them. Those within 0.3 eV can differ, since a flatter band nearby can outweigh that state.", "The empty d shell of Cs isn't projected on, so the other atoms' shares take in part of that weight.", "These states are calculated without spin–orbit coupling, which would split Cs 5p and Rb 4p.", "The remaining notes are on the crystal's structure and ground state.", "The gap in r²SCAN is typically 20 to 30% too narrow, by our tests."], "caution": "Some of these results are doubtful; see the notes after them.", "structure": {"cell": {"a": 7.938, "c": 11.892}, "sites": [["Cs", "4a", 0, 0, 0.25], ["Rb", "8h", 0.1782, 0.6782, 0], ["Zn", "4b", 0, 0.5, 0.25], ["H", "4c", 0, 0, 0], ["H", "16l", 0.1179, 0.6179, 0.3337]], "relaxed_in": "r²SCAN", "starting_structure": "a calculated one from the Alexandria database"}, "values": {"filled_shells": {"Cs 5p": {"electrons_per_atom": 6.0, "centre_eV": -8.21, "lower_mark_eV": -8.3, "upper_mark_eV": -8.0}, "Rb 4p": {"electrons_per_atom": 6.0, "centre_eV": -11.03, "lower_mark_eV": -11.2, "upper_mark_eV": -10.8}, "Zn 3d": {"electrons_per_atom": 10.0, "centre_eV": -5.82, "lower_mark_eV": -6.0, "upper_mark_eV": -5.0}, "H 1s": {"electrons_per_atom": 1.6, "centre_eV": -1.86, "lower_mark_eV": -5.4, "upper_mark_eV": -0.6}}, "shares_within_0.3_eV_of_the_valence_band_top_percent": {"H 1s": 86, "the rest": 14}, "shares_within_0.3_eV_of_the_conduction_band_bottom_percent": {"H 1s": 3, "the rest": 97}, "shares_of_the_highest_filled_state_percent": {"H 1s": 93, "the rest": 7}, "shares_of_the_lowest_empty_state_percent": {"H 1s": 2, "the rest": 98}}, "ground_state": {"method": "r²SCAN", "program": "our DFT code", "energy_above_hull_meV_per_atom": 2, "magnetic_order": "none"}, "notes_on_the_results": {"notes": ["Energies are from the valence-band top, and states are counted down to −12 eV, or −17 for Cs 5p, Rb 4p and Zn 3d. A shell may have gaps between its marks, so its centre is a mean and needn't be a level. Weight in a distant band can pull a mark far out, and the centre too.", "The highest energy at which Cs 5p holds most of the states is −8.09 eV, and the next band begins 2.05 eV above that. The highest energy at which Rb 4p holds most of the states is −10.79 eV, and the next band begins 2.40 eV above that.", "The rest of the states lies in shells that aren't named, such as most elements' outer s, or in no orbital, as between the atoms. At the conduction-band bottom it is so large that the named shells are a poor description. Most metals' empty p shells aren't projected on, so their neighbours' counts and shares take in part of that weight."]}, "run_times": {"this_property": ["Our DFT code, r²SCAN single point with density of states (18 atoms, 5×5×5 k-mesh, 10×10×10 k-mesh for the density of states): 14 s on 16 vCPUs (AMD EPYC)."]}}